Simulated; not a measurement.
{"formula": "TaNiPd2", "space_group": "I4/mmm", "property": "optical response and colour of a metal", "method": {"name": "r²SCAN", "program": "dft", "known_error": "In our tests on 21 metals, its reflectance near 633 nm missed the measured one by 4 percentage points in the median, but by 19 to 28 in copper, TiN and AuAl₂, and in an earlier test by 38 in VN."}, "notes": ["The spectrum is that of independent particles, without local fields or spin–orbit coupling. The free electrons' damping isn't calculated, but taken as 0.1 eV. The transitions between bands are smeared by 0.1 eV, and their lifetimes, which would smooth peaks and dips, are left out.", "A reflectance is a flat surface's at normal incidence, and the colour is that of its mirror reflection in daylight. They and ε are means over polarisations. The film is free-standing and has that mean ε, and the sunlight is AM1.5G. The sphere is far smaller than the wavelength, and a value for a range is a mean over photon energy.", "The lowest plasmon is taken as the first energy at which ε₁ rises through zero with an ε₂ under 2, or under 5 if that zero is sharp. The strongest peak of energy loss can lie far higher. Over 8 eV ε₁ often grazes zero, so the plasmon can be many eV wide, and another zero could have counted. Its energy hasn't been tested against measurement."], "structure": {"cell": {"a": 3.794, "c": 7.888}, "sites": [["Ta", "2a", 0, 0, 0], ["Ni", "2b", 0, 0, 0.5], ["Pd", "4d", 0, 0.5, 0.25]], "relaxed_in": "r²SCAN", "starting_structure": "a calculated one from the Open Quantum Materials Database"}, "values": {"unscreened_plasma_energy_of_free_electrons_eV": 4.28, "least_unscreened_plasma_energy_over_polarisations_eV": 4.01, "polarisation_of_plasmon_and_onset": "none, as they are those of the mean ε", "lowest_plasmon_eV": 9.91, "interband_onset_eV": null, "reflectance_percent": {"450 nm": 59, "550 nm": 57, "633 nm": 55, "650 nm": 54}, "permittivity_at_633_nm": {"ε1": 19, "ε2": 30}, "interband_ε2": {"0.5 eV": 1.2, "0.75 eV": 14, "1 eV": 21, "1.25 eV": 21, "1.5 eV": 24, "2 eV": 31, "3 eV": 28, "5 eV": 9.0}, "colour_CIELAB": {"L*": 80, "a*": 0, "b*": -2, "C*": 2}, "sunlight_absorbed_by_an_opaque_piece_percent": 45, "daylight_through_a_10_nm_film_percent": 13, "width_of_hyperbolic_range_eV": 0.0, "absorption_of_a_small_sphere_in_water_um2_per_um3": {"400 to 700 nm": 7.2, "700 to 1350 nm": 3.3}, "mean_interband_ε2_from_800_to_2500_nm": 17}, "ground_state": {"method": "r²SCAN", "program": "dft", "energy_above_hull_meV_per_atom": 42, "magnetic_order": "none"}, "notes_on_the_results": {"notes": ["The free electrons' plasma energy is 4.28 eV (4.4 across c and 4.0 along c). The mean ε₁ first rises through zero at 0.64 eV, but with an ε₂ of 12 that is too damped to count as a plasmon. The lowest zero that is sharp, or has little loss, is the plasmon at 9.91 eV.", "Up to 8 eV, the mean ε₂ of the transitions between bands has a local peak of 32 at 2.1 eV. It is already over 1 at 0.3 eV, the lowest energy that is looked at, so no onset is given. A clear window, in which it stays under 1 just above the plasmon, is looked for only where the plasmon lies under 5 eV.", "At 633 nm, by axis, ε is 21 + 36i across c and 14 + 18i along c. Depending on the polarisation, it reflects 59% across c and 47% along c, a contrast of 11 points by the unrounded values.", "Between 0.5 and 5 eV, a small sphere of it in water absorbs with its most prominent peak at 0.63 eV, where its cross-section for each volume is 5.2 μm² per μm³ and ε is −4.5 + 11i for the polarisation that absorbs most. By 5 eV that cross-section has risen further, to 57. The sphere's plasmon needs ε₁ near −3.5 and a small ε₂.", "From 2.72 eV to 3.43 eV, ε₁ is negative for one polarisation and positive for another. But to count as hyperbolic it has to be larger in size than ε₂ in both, and no such range is 0.05 eV wide. Within that stretch it comes nearest at 3.16 eV, where ε is −5.6 + 25i across c and 9.8 + 28i along c."]}, "run_times": {"this_property": ["r²SCAN single point with independent-particle optics (4 atoms, 1,024 k-points, 73 bands, k·p interpolation between the k-points): 36 s on 4 vCPUs (AMD EPYC)."]}}